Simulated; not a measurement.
{"formula": "Cs2Ce3S6", "space_group": "C2/m", "property": "plasma frequency and Fermi velocity", "method": {"name": "r²SCAN+rVV10", "program": "The DFT code and BoltzTraP2 26.3.1", "known_error": "In our tests on 28 metals, its plasma frequencies missed the measured ones by 13% in the median and were mostly too high, most of all in the magnets Fe and FeSn, at 1.7 and 2.6 times the measured."}, "notes": ["BoltzTraP2 interpolated the bands from 3525 irreducible k-points. The sums over the Fermi surface are at 300 K, without spin–orbit coupling. The plasma frequency is Drude's, unscreened. All electrons are taken to have one mean free path λ, which isn't calculated. Correlations that make electrons heavier are left out.", "These are the figures of the magnetic order that is given, and can change much with that order.", "Where Ce's 4f states lie at the Fermi level, their correlation can make the real velocity and plasma frequency far lower.", "The remaining notes are on the crystal's structure and ground state.", "r²SCAN leaves the 4f electron of trivalent Ce at the Fermi level, which can make an insulator a metal. A partly filled 4f shell has several states in r²SCAN, and a calculation can end in one that is up to 0.1 eV per atom above the lowest.", "r²SCAN+rVV10 can give a metal moments that are too large, or that the real one lacks, and can choose the wrong order."], "caution": "Some of these results are doubtful; see the notes after them.", "structure": {"cell": {"a": 7.222, "b": 12.505, "c": 8.466, "beta": 106.46}, "sites": [["Cs", "4g", 0, 0.167, 0], ["Ce", "2c", 0, 0, 0.5], ["Ce", "4h", 0, 0.3341, 0.5], ["S", "4i", 0.2714, 0, 0.3199], ["S", "8j", 0.2252, 0.1678, 0.6795]], "relaxed_in": "r²SCAN+rVV10", "starting_structure": "a calculated one from the Alexandria database"}, "values": {"plasma_frequency_eV": 0.25, "rms_fermi_velocity_1e5_m_per_s": 0.2, "resistivity_times_mean_free_path_1e-16_ohm_m2": 183, "lowest_plasma_frequency_eV": 0.02, "highest_plasma_frequency_eV": 0.3, "resistivity_times_mean_free_path_along_best_axis_1e-16_ohm_m2": 122, "resistivity_times_mean_free_path_along_worst_axis_1e-16_ohm_m2": null, "spin_polarisation_of_current_percent": 100}, "ground_state": {"method": "r²SCAN+rVV10", "program": "dft", "energy_above_hull_meV_per_atom": 10, "magnetic_order": "ferromagnetic", "kind_of_order_is_decided_in_this_method": false}, "notes_on_the_results": {"notes": ["The plasma frequency is 0.30 eV along a, 0.30 along b and 0.02 normal to the ab plane, with a root mean square of 0.25.", "The resistivity times λ is 122 × 10⁻¹⁶ Ω m² along a, 123 along b and 16000 normal to the ab plane, with a harmonic mean of 183. A product of over 999 isn't given as a value, since it is only rough, and the k-mesh's noise can make it far too low.", "The mean plasma frequency is 0.25 eV for the majority spin and 0.00 eV for the minority spin, which add in squares. In these sums the two spins have 1.86 and 0.00 states per eV and atom. With one relaxation time, the current's spin polarisation is 100%, in favour of the majority spin.", "A plasma frequency under 0.2 eV may be mostly the k-mesh's noise.", "The remaining notes are on the crystal's structure and ground state.", "The magnetic order is undecided, since the lowest states are too close to rank with confidence."]}, "run_times": {"this_property": ["r²SCAN+rVV10 single point with band energies, 13 runs (11 atoms, 294 k-points, spin-polarised): from 52 s (bands at 160 k-points) to 2.5 min (bands at 881 k-points) on 16 vCPUs (Intel Xeon), summing to 19 min.", "BoltzTraP2, band interpolation and Boltzmann transport, 4 runs (11 atoms, 3 bands): from 2 s (63 irreducible k-points) to 6 s (1,208 irreducible k-points) on 4 vCPUs (Intel Xeon), summing to 13 s.", "BoltzTraP2, band interpolation and Boltzmann transport (11 atoms, 3 bands, 3,525 irreducible k-points): 21 s on 32 vCPUs (AMD EPYC).", "Together these used 5.1 vCPU-hours."]}}